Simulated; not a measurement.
{"formula": "Cs2Ac2ZrSe6", "space_group": "C2/m", "property": "point defect", "of": {"defect": "Hf on Ac's site"}, "method": {"name": "DD-RSH-CAM supercell at one k-point, with the atoms held where r²SCAN+rVV10 left them after a search in PBEsol, and corrected for its size", "program": "VASP 6.6.1, with our DFT code for the band gap and the permittivities, and pydefect 0.10.1 for the correction", "known_error": "Seventeen donors' levels were 0.19 eV from measured ones on average, but the six deeper than 0.1 eV were 0.4 off and the worst 1.7."}, "notes": ["Charges from +2 to −1 were calculated, in a supercell of 55 atoms whose images lie 12.9 Å apart. There, at one mean-value k-point, away from Γ, VASP relaxed twelve defect structures with PBEsol, and then, with r²SCAN+rVV10, the best at each charge that the defect held. A relaxation stops, often at its first step in the second functional, once it is predicted to gain under 4 meV more in the first or 8 meV in the second, and that gain is counted. One that runs out of steps may have up to 50 meV left. The size correction (after Kumagai and Oba) uses a static permittivity of 6.8 to 16.9 by axis.", "VASP then ran DD-RSH-CAM on five of the defect's structures and on the perfect cell, with the atoms held. Those are the states that were stable in r²SCAN or might become so, with any other spin that lay lowest in PBEsol but that neither of the two could hold, and the hybrid hasn't tested any other charge. The valence-band top is the perfect cell's highest level, moved by r²SCAN's step from its k-point to the true top, and the gap of 3.4 eV is DD-RSH-CAM's by our DFT code. These values leave out spin–orbit coupling, which narrows the ground state's gap by 0.14 eV. DD-RSH-CAM's share of exact exchange falls from 100% at short range to 20% at long range, which is the inverse of the crystal's electronic permittivity, and is half way between at 0.4 Å. Where a band edge is made of d levels whose shell isn't full, DD-RSH-CAM's gap can be far too wide: by 1 to 3 eV in the monoxides from MnO to NiO (Liu et al., 2020, J. Phys.: Condens. Matter 32, 015502). In our tests it is 0.7 eV too wide in TiO₂, whose shell is empty, and in LiCoO₂, whose cobalt has no moment, it is 6.5 eV where HSE06 gives 4.2.", "Only the nearest neighbours are listed, so longer bonds may be left out.", "Spin–orbit coupling is left out, though it is strong in the 5d shell of Hf, so any level or spin that involves that shell is less sure.", "The remaining notes are on the crystal's structure and ground state.", "The gap in r²SCAN+rVV10 is typically 20 to 30% too narrow, by our tests.", "With spin–orbit coupling a gap in r²SCAN+rVV10 is usually too narrow, so it needn't be nearer the real one than the gap without."], "caution": "Some of these results are doubtful; see the notes after them.", "structure": {"cell": {"a": 7.598, "b": 12.943, "c": 8.81, "beta": 107.26}, "sites": [["Cs", "4g", 0, 0.174, 0], ["Ac", "4h", 0, 0.334, 0.5], ["Zr", "2c", 0, 0, 0.5], ["Se", "4i", 0.2288, 0, 0.3124], ["Se", "8j", 0.2149, 0.149, 0.6884]], "relaxed_in": "r²SCAN+rVV10", "starting_structure": "a calculated one from the Alexandria database"}, "values": {"host_band_gap_eV": 3.37, "stable_charges": [2, 1, 0], "further_charges_may_be_stable": true, "transition_levels": [{"charges": "+2/+1", "above_valence_band_eV": 0.1, "below_conduction_band_eV": 3.27}, {"charges": "+1/0", "above_valence_band_eV": 2.99, "below_conduction_band_eV": 0.39}]}, "ground_state": {"method": "r²SCAN+rVV10", "program": "our DFT code", "energy_above_hull_meV_per_atom": 68, "magnetic_order": "none"}, "notes_on_the_results": {"notes": ["As the Fermi level rises through the gap, the defect's charge goes from +2 to +1, then 0. (+2/+1) lies 0.10 eV above the valence-band top and 3.27 eV below the conduction-band bottom. (+1/0) lies 2.99 eV above the valence-band top and 0.39 eV below the conduction-band bottom. No negative state was found to be stable in the gap (but no starting structure put a second electron into the first one's distortion).", "Counting from the valence-band top, the study from r²SCAN+rVV10's energies, in HSE06's gap of 2.7 eV, has (+1/0) at 2.32 eV. That puts (+1/0) 0.37 eV below HSE06's conduction-band bottom. That study's energy at a charge of 0 isn't plain r²SCAN's, whose self-interaction tends to spread a carrier. The trapped electron's energy is taken from its orbital, as calculated in the same structure without that carrier.", "At a charge of +1, it has 6 Se at 2.71 to 2.76 Å, where Ac had 6 Se at 3.10 Å. At a charge of 0, with one unpaired electron and 84% of the atoms' spin on one Zr, it has 6 Se at 2.70 to 2.77 Å, where Ac had 6 Se at 3.10 Å. At a charge of +2, with one unpaired electron and 73% of the atoms' spin on six Se, it has 6 Se at 2.70 to 2.73 Å, where Ac had 6 Se at 3.10 Å.", "With self-interaction taken out, the study in r²SCAN traps an electron 0.37 eV from the conduction-band bottom, at a charge of 0. Methods can differ by half an eV or more on such a carrier, even on one structure.", "Where Hf has a partly filled d or f shell, its levels are less sure, since its structures and spins come from semilocal functionals, and a hybrid too can misplace such a shell. That near the valence-band top, and at so high a charge, (+2/+1) may not lie in the gap at all, given the error of the correction for the cell's size. At a charge of −1 the extra electrons spread widely from each of the search's usual starting structures that settled in PBEsol, whose conduction band lies too low. So four distorted starting structures were relaxed again at a k-point where that band lies 0.07 eV higher. None gave a settled structure with those electrons localised in the gap. A DX centre isn't ruled out.", "In the study in r²SCAN, the last hole at a charge of +2 is bound hardly more deeply, if at all, than one that traps itself in the perfect crystal, which gains 0.20 eV with its self-interaction avoided. So it may belong or pass to the host, and that charge may not be stable."]}, "run_times": {"this_property": ["Our DFT code, r²SCAN DFPT permittivity and Born charges with their ground state (11 atoms, 45 k-points, 144-point k-mesh for the field's response in a reduced basis): 6.9 min on 16 vCPUs (Intel Xeon).", "Our DFT code, RPA@r²SCAN dielectric matrix at one q-point with its ground state (11 atoms, 1 k-point, 1,726 empty bands, 150 eV screening cutoff): 46 s on 16 vCPUs (Intel Xeon).", "Our DFT code, DD-RSH-CAM single point (11 atoms, 3×3×3 k-mesh): 2.6 min on 16 vCPUs (AMD EPYC).", "Our DFT code, DD-RSH-CAM's screened stand-in single point with band energies (11 atoms, 3×3×3 k-mesh, bands at 2 k-points): 2.5 min on 32 vCPUs (Intel Xeon).", "Our DFT code, r²SCAN single point, 2 runs (11 atoms): 26 s (3×3×3 k-mesh) and 26 s (100 k-points) on 4 vCPUs.", "Our DFT code, r²SCAN single point with band energies (11 atoms, 3×3×3 k-mesh, bands at 77 k-points): 9 s on 16 vCPUs (AMD EPYC).", "Our DFT code, r²SCAN single point with band energies, 2 runs (11 atoms): 16 s (3×3×3 k-mesh, bands at 10 k-points) and 47 s (48 k-points, bands at 4 k-points) on 4 vCPUs.", "Our DFT code, HSE06 single point with band energies (11 atoms, 3×3×3 k-mesh, bands at 3 k-points): 99 s on 32 vCPUs (AMD EPYC).", "Our DFT code, r²SCAN DFPT Γ-point phonons, permittivity and Born charges with their ground state (11 atoms, 45 k-points, 144-point k-mesh for the field's response in a reduced basis): 19 min on 16 vCPUs (Intel Xeon).", "pydefect, finite-size charge corrections, 22 runs: 2 to 5 s each on 4 vCPUs, summing to 57 s.", "Its runs, timed or not, include those on the perfect crystal, and the semilocal search for the defect's structures."]}}